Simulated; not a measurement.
{"formula": "Sc12Fe6In", "space_group": "Im-3", "property": "magnetic ground state among collinear orders", "method": {"name": "r²SCAN", "program": "dft", "known_error": "On metals of V to Ni other than oxides and halides in our tests, it told rightly whether a magnet has a net moment or is an antiferromagnet in 82 of 96, made strong magnets' net moments 14% too large on average, and gave moments to 13 of 22 that have no magnetic order. Its competing phases and elements may have used any of our builds. Put on one zero, their energies agreed within 0.13 meV per atom in nine of ten, but about one magnetic run in fifty ended in another state."}, "notes": ["The moments are spins alone, and a site's is that within a sphere whose radius is about 0.4 of its atom's shortest bond.", "Moments that are too large can reverse the polarisation's sign, as they do in iron.", "r²SCAN puts the magnetic metals Cr, Fe and Co too low in energy beside many of their compounds, so one that has been made can seem unstable, most of all where that element is among its competing phases.", "In our tests r²SCAN made most magnetic metals' net moments too large, a few by over half. A weak moment can be several times too large, and even a large one may not be real."], "caution": "Some of these results are doubtful; see the notes after them.", "structure": {"cell": {"a": 9.103}, "sites": [["Sc", "24g", 0, 0.194, 0.2927], ["Fe", "12e", 0.1178, 0, 0.5], ["In", "2a", 0, 0, 0]], "relaxed_in": "r²SCAN", "starting_structure": "a calculated one from the Alexandria database"}, "values": {"magnetic_order": "ferromagnetic", "kind_of_order_is_decided_in_this_method": true, "net_moment_μB_per_formula_unit": 8.2, "magnetisation_T": 0.25, "site_moments_μB": {"Sc": -0.18, "Fe": 2.08, "In": 0.03}, "spin_polarisation_at_fermi_level_percent": -21, "list_of_orders": [{"order": "parallel spins", "energy_meV_per_magnetic_atom": 0}, {"order": "spins opposed in none of the Fe–Fe pairs at 2.14 Å, 1/3 at 3.64 Å and all at 6.87 Å", "energy_meV_per_magnetic_atom": 47}, {"order": "spins opposed in 1/6 of the Fe–Fe pairs at 2.14 Å, 1/4 at 3.64 Å and 7/12 at 6.87 Å", "energy_meV_per_magnetic_atom": 60}, {"order": "spins opposed in none of the Fe–Fe pairs at 2.14 Å, 2/3 at 3.64 Å and none at 6.87 Å", "energy_meV_per_magnetic_atom": 78}, {"order": "spins opposed in all of the Fe–Fe pairs at 2.14 Å, half at 3.64 Å and none at 6.87 Å", "energy_meV_per_magnetic_atom": 193}]}, "ground_state": {"method": "r²SCAN", "program": "dft", "energy_above_hull_meV_per_atom": 103}, "notes_on_the_results": {"notes": ["By their coarse meshes of k-points, the list's energies can be several meV off.", "The polarisation is averaged over about 0.1 eV, and is negative since it favours the minority spin.", "This is the lowest state found from 13 collinear starts. The list's distances and energies, per Fe, are from rougher runs with fewer k-points, on the structure relaxed from parallel spins. With the two compared states relaxed and with the full k-points, the best other state lies 44 meV per Fe higher. The list leaves out further states, from +98 up."]}}